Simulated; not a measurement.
{"formula": "CdSe", "space_group": "F-43m", "property": "point defect", "of": {"defect": "Br on Se's site"}, "method": {"name": "HSE06 supercell at one k-point, with the atoms held where r²SCAN+rVV10 left them after a search in PBEsol, and corrected for its size", "program": "VASP 6.6.1, with our DFT code for the band gap and the permittivities, and pydefect 0.10.1 for the correction", "known_error": "Twenty donors' levels were 0.13 eV from measured ones on average, but the eight deeper than 0.1 eV were 0.3 off and the worst 1.2."}, "notes": ["Charges from +1 to −1 were calculated, in a supercell of 54 atoms whose images lie 12.9 Å apart. There, at one mean-value k-point, away from Γ, VASP relaxed eight defect structures with PBEsol, and then, with r²SCAN+rVV10, the best at each charge that the defect held. A relaxation stops, often at its first step in the second functional, once it is predicted to gain under 4 meV more in the first or 8 meV in the second, and that gain is counted. One that runs out of steps may have up to 50 meV left. The size correction (after Kumagai and Oba) uses a static permittivity of 9.9.", "A DX centre isn't ruled out, since the search has missed that deep state of charge −1 in other such donors. Only the nearest neighbours are listed, so longer bonds may be left out.", "A shallow level's depth isn't the hybrid's own, since the model takes its mass and permittivity from the study in r²SCAN."], "caution": "Some of these results are doubtful; see the notes after them.", "values": {"host_band_gap_eV": 1.52, "stable_charges": [1, 0], "transition_levels": [{"charges": "+1/0", "above_valence_band_eV": 1.51, "below_conduction_band_eV": 0.01, "kind": "shallow donor"}]}, "structure": {"cell": {"a": 6.101}, "sites": [["Cd", "4a", 0, 0, 0], ["Se", "4c", 0.25, 0.25, 0.25]], "relaxed_in": "r²SCAN+rVV10", "starting_structure": "a calculated one from the Materials Project"}, "ground_state": {"method": "r²SCAN+rVV10", "program": "our DFT code", "energy_above_hull_meV_per_atom": 0, "magnetic_order": "none"}, "notes_on_the_results": {"notes": ["VASP then ran HSE06 on two of the defect's structures and on the perfect cell, with the atoms held. Those are the states that were stable in r²SCAN or might become so, and the hybrid hasn't tested any other charge. The valence-band top is the perfect cell's highest level, moved by r²SCAN's step from its k-point to the true top, and the gap of 1.5 eV is HSE06's by our DFT code.", "As the Fermi level rises through the gap, the defect's charge goes from +1 to 0. (+1/0) is shallow: no deeper state of its electron was found, and a hydrogen-like model with a calculated band mass of 0.11 free-electron masses binds it by roughly 0.015 eV. No negative state was found to be stable in the gap.", "Counting from the valence-band top, the study from r²SCAN+rVV10's energies, in the same gap, has (+1/0) shallow, about 0.015 eV from the conduction-band bottom by a hydrogen-like model.", "At a charge of +1, it has 4 Cd at 2.84 to 2.91 Å, where Se had 4 Cd at 2.64 Å.", "In HSE06 some of the charge is in a band at a charge of 0, so that state is left out.", "These further numbers aren't settled. A state at a charge of 0 isn't counted, since some of the charge is in a band. If it is counted, then by HSE06's own states, at +1 and 0, (+1/0) lies 0.87 eV inside the conduction band. The energy of so spread an electron depends on the cell. At its one k-point, the perfect crystal's lowest empty level lies 1.16 eV above the conduction-band bottom, and the electron gains up to 0.09 eV by exchange with itself.", "The remaining notes are on the crystal's structure and ground state.", "At its size, the gap in r²SCAN+rVV10 is typically 20 to 40% too narrow, by our tests, and can be under half the real one."]}, "run_times": {"this_property": ["Our DFT code, r²SCAN single point, 2 runs (2 atoms): 3 s (6×6×6 k-mesh) and 4 s (9×9×9 k-mesh) on 4 vCPUs (Intel Xeon).", "Our DFT code, r²SCAN single point with band energies, 3 runs (2 atoms): from 3 s (6×6×6 k-mesh, bands at 2 k-points) to 4 s (7×7×7 k-mesh, bands at 4 k-points) on 4 vCPUs, summing to 11 s.", "Our DFT code, HSE06 single point with band energies (2 atoms, 7×7×7 k-mesh, bands at 1 k-point): 12 s on 16 vCPUs (AMD EPYC).", "Our DFT code, r²SCAN DFPT Γ-point phonons, permittivity and Born charges with their ground state (2 atoms, 7×7×7 k-mesh, 10×10×10 k-mesh for the density and further k-points of its own for the field's response): 19 s on 4 vCPUs (AMD EPYC).", "pydefect, finite-size charge corrections, 8 runs: 2 to 3 s each on 4 vCPUs (AMD EPYC), summing to 23 s.", "Its runs, timed or not, include those on the perfect crystal, and the semilocal search for the defect's structures."]}}